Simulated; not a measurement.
{"formula": "AgBiCuF6", "space_group": "C2/c", "property": "orbital make-up of the electronic states", "method": {"name": "r²SCAN+U (U = 3 eV on Cu), with Löwdin's projections of the states", "program": "our DFT code", "known_error": "In our tests on eleven compounds of Cr to Ni, VASP's U, which acts on other orbitals than our DFT code's, gave the d states 1 to 9 points more of the valence edge, in one made the lowest empty state another band's, and moved the d states' centre up by up to 0.4 eV and the anion's p down by up to 0.6 in the five where those were compared, while another choice of orbitals often changes a share by 10 to 60% of itself."}, "notes": ["Our DFT code projects the states on free atoms' orbitals, made orthogonal by Löwdin's method, and our own script averages over energy, so counts and shares are approximate.", "A shell's centre is the mean energy of the middle 80% of its filled states, over all its element's atoms, and its marks are the means around their 10% and 90% points. Its count includes its share of the bonds, so a formally empty shell has one too.", "What a shell has below the lowest energy that is counted, as in the 2s bands of N, O and F, is left out, so its count can be short.", "Energies are from the valence-band top, and states are counted down to −12 eV, or −17 for Bi 6s. A shell may have gaps between its marks, so its centre is a mean and needn't be a level. Weight in a distant band can pull a mark far out, and the centre too.", "The U lowers the filled states of the shell that it acts on and raises the empty ones, so these figures depend on its size.", "The shares of the highest filled and the lowest empty state are means over any states that are degenerate with them. Those within 0.3 eV can differ, since a flatter band nearby can outweigh that state.", "The rest of the states lies in shells that aren't named, such as most elements' outer s, or in no orbital, as between the atoms. Most metals' empty p shells aren't projected on, so their neighbours' counts and shares take in part of that weight.", "These states are calculated without spin–orbit coupling, which would split Bi 6p.", "The remaining notes are on the crystal's structure and ground state.", "In our tests on five chlorides and bromides, the gap in r²SCAN with a U was up to 1.5 eV too narrow. We have tested no fluoride, whose gap may be several eV too narrow.", "r²SCAN+U can choose the wrong magnetic order, or give one to a crystal that really has none.", "Where Cu is beyond divalent, the gap and the moments can be false: r²SCAN with a U gave both to LaCuO₃, whose films are paramagnetic metals (Wang et al., arXiv:2504.07369, 2025).", "With a U, an order of the d orbitals can distort a crystal far more than it really does."], "caution": "The crystal's structure or ground state is in some doubt; see the notes after the results.", "values": {"filled_shells": {"Ag 4d": {"electrons_per_atom": 9.9, "centre_eV": -0.82, "lower_mark_eV": -2.2, "upper_mark_eV": -0.2}, "Bi 6s": {"electrons_per_atom": 1.9, "centre_eV": -8.59, "lower_mark_eV": -10.3, "upper_mark_eV": -1.7}, "Bi 6p": {"electrons_per_atom": 0.9, "centre_eV": -5.23, "lower_mark_eV": -6.1, "upper_mark_eV": -3.0}, "Cu 3d": {"electrons_per_atom": 9.1, "centre_eV": -3.99, "lower_mark_eV": -6.4, "upper_mark_eV": -2.1}, "F 2p": {"electrons_per_atom": 5.7, "centre_eV": -4.17, "lower_mark_eV": -5.9, "upper_mark_eV": -2.4}}, "shares_within_0.3_eV_of_the_valence_band_top_percent": {"Ag 4d": 79, "F 2p": 17, "Cu 3d": 1, "Bi 6p": 1, "Bi 6s": 1, "the rest": 2}, "shares_within_0.3_eV_of_the_conduction_band_bottom_percent": {"Cu 3d": 75, "F 2p": 18, "Bi 6p": 2, "Ag 4d": 1, "the rest": 4}, "shares_of_the_highest_filled_state_percent": {"Ag 4d": 73, "F 2p": 22, "Bi 6s": 3, "Cu 3d": 1, "the rest": 1}, "shares_of_the_lowest_empty_state_percent": {"Cu 3d": 73, "F 2p": 16, "Bi 6p": 5, "Ag 4d": 2, "the rest": 5}}, "structure": {"cell": {"a": 5.918, "b": 10.132, "c": 9.181, "beta": 91.2}, "sites": [["Ag", "4a", 0, 0, 0], ["Bi", "4e", 0, 0.3329, 0.25], ["Cu", "4e", 0, 0.6674, 0.25], ["F", "8f", 0.1391, 0.4686, 0.8663], ["F", "8f", 0.1592, 0.1957, 0.858], ["F", "8f", 0.1655, 0.1788, 0.3767]], "relaxed_in": "r²SCAN+U (U = 3 eV on Cu)", "starting_structure": "a calculated one from the Alexandria database"}, "ground_state": {"method": "r²SCAN+U", "program": "our DFT code", "energy_above_hull_meV_per_atom": 95, "magnetic_order": "antiferromagnetic", "kind_of_order_is_decided_in_this_method": false}, "notes_on_the_results": {"notes": ["The remaining notes are on the crystal's structure and ground state.", "The crystal's relaxation began in space group P-31c with 18 atoms in the primitive cell, and didn't keep that symmetry.", "The magnetic order is undecided, since the lowest states are too close to rank with confidence.", "The gap depends on the order: in r²SCAN+U and on the same k-points, another state, with a net moment of 1.0 μB per formula unit, has a gap that is 0.05 eV narrower.", "The electrons with a U may settle in several states, and this is the lowest that a search found in this cell."]}, "run_times": {"this_property": ["Our DFT code, r²SCAN+U single point with density of states (18 atoms, 75 k-points, 726-point k-mesh for the density of states, spin-polarised): 2.3 min on 16 vCPUs (AMD EPYC)."]}}